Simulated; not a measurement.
{"formula": "HfZr2N4", "space_group": "Cmcm", "property": "lattice thermal conductivity", "of": {"temperature_K": 300}, "method": {"name": "harmonic phonons by finite displacements in r²SCAN", "program": "Our DFT code for the forces and phonopy 4.13 for the interpolation, with our own scripts for the force constants and sums", "known_error": "In our tests of r²SCAN, 11 of 136 crystals with a measured structure had an imaginary mode, and in 7 crystals whose lowest mode was at 20i to 73i cm⁻¹, VASP's lay within 9 cm⁻¹ of it."}, "notes": ["The values leave out spin–orbit coupling."], "caution": "Some of these results are doubtful; see the notes after them.", "structure": {"cell": {"a": 3.112, "b": 10.432, "c": 10.482}, "sites": [["Hf", "4c", 0, 0.1163, 0.25], ["Zr", "8f", 0, 0.3686, 0.0742], ["N", "4a", 0, 0, 0], ["N", "4c", 0, 0.4769, 0.25], ["N", "8f", 0, 0.271, 0.6224]], "relaxed_in": "r²SCAN", "starting_structure": "a calculated one from the Alexandria database"}, "values": {"conductivity_W_per_m_K": null}, "ground_state": {"method": "r²SCAN", "program": "our DFT code", "energy_above_hull_meV_per_atom": 59, "magnetic_order": "none"}, "notes_on_the_results": {"notes": ["No conductivity was calculated, since the Boltzmann equation needs every phonon to be real.", "There are imaginary modes at 1 of the 12 wavevectors that were calculated. The lowest calculated mode is 39i cm⁻¹ at Γ. It has 41% of its kinetic energy on Zr, 32% on N and 27% on Hf. N moves furthest. So the crystal would distort at 0 K, unless zero-point motion prevents it. Heat can make such a structure stable, which harmonic phonons can't show.", "The remaining notes are on the crystal's structure and ground state.", "In r²SCAN, a gap as narrow as this crystal's is often half the real one, or less."]}, "run_times": {"this_property": ["Our DFT code, r²SCAN single point, 68 runs: from 21 s (14 atoms, 384 k-points) to 5.6 min (84 atoms, 64 k-points) on 16 vCPUs, summing to 2.6 h.", "Our DFT code, r²SCAN single point, 28 runs: from 63 s (14 atoms, 384 k-points) to 11 min (42 atoms, 128 k-points) on 4 vCPUs, summing to 1.8 h.", "Our DFT code, r²SCAN single point, 20 runs: from 4 s (28 atoms, 192 k-points) to 8 s (84 atoms, 64 k-points) on one H100 GPU, summing to 2.2 min.", "Our DFT code, r²SCAN DFPT permittivity and Born charges with their ground state (14 atoms, 240 k-points, further k-points of its own for the field's response): 5.3 min on 4 vCPUs (Intel Xeon Platinum 8259CL).", "phonopy, phonon spectrum and thermal properties from given force constants (14 atoms): 12 s on 4 vCPUs (Intel Xeon).", "phonopy, phonon density of states from given force constants (14 atoms): 3 s on 4 vCPUs (AMD EPYC).", "Together these used 49 vCPU-hours and 2.2 min of an H100."]}}